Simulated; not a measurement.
{"formula": "Cs2PtBr6", "space_group": "Fm-3m", "property": "refractive index and optical absorption", "method": {"name": "r²SCAN+rVV10 by independent particles, moved to HSE06's gap, without excitons, local fields, phonons or spin–orbit coupling", "program": "dft", "known_error": "In our tests on 54 crystals with direct gaps over 1.2 eV, it missed the refractive index measured below the gap by 3% on average, while Abbe numbers were about a quarter too high, and absorption near the edge was often only half the measured."}, "notes": ["If p, d or f levels of Pt form a band edge, spin–orbit coupling mixes them, which can brighten a weak or forbidden transition, though not one that parity forbids.", "The onsets share the error of HSE06's gap. In our tests on nine compounds of Pd, Pt or Ir without moments, none an oxide, fluoride or chloride, HSE06 missed the measured gap by 0.3 eV on average, either way.", "The remaining notes are on the crystal's structure and ground state.", "In our tests on compounds of Rh, Ir, Pd, Pt or Au with oxygen or a halogen, the gap in r²SCAN+rVV10 was typically 30 to 50% narrower than HSE06's, which may itself be too wide."], "caution": "Some of these results are doubtful; see the notes after them.", "structure": {"cell": {"a": 10.586}, "sites": [["Cs", "8c", 0.25, 0.25, 0.25], ["Pt", "4a", 0, 0, 0], ["Br", "24e", 0.2353, 0, 0]], "relaxed_in": "r²SCAN+rVV10", "starting_structure": "a calculated one from the Materials Project"}, "values": {"refractive_index_at_long_wavelengths": 2.08, "electronic_permittivity": 4.33, "refractive_index_at_589_nm": 2.24, "abbe_number": null, "onset_of_direct_absorption_at_1_per_μm_eV": 2.84, "onset_above_band_gap_eV": 0.58, "onset_of_direct_absorption_at_10_per_μm_eV": 2.98, "direct_absorption_at_589_nm_per_μm": 0, "efficiency_of_an_ideal_solar_cell_0.5_μm_thick_by_direct_absorption_percent": 6.4}, "measured": ["The measured refractive index is 1.972, on a powder (Swanson et al., NBS Circular 539, 1959).", "An index that is measured with visible or near-infrared light lies above its long-wavelength limit, and the more so the nearer the light is to the gap."], "ground_state": {"method": "r²SCAN+rVV10", "program": "dft", "energy_above_hull_meV_per_atom": 0, "magnetic_order": "none"}, "notes_on_the_results": {"notes": ["Every transition is moved up by 0.81 eV, which makes the least direct gap 2.28 eV, as in HSE06. The band gap in HSE06 is 2.26 eV, and without phonons nothing is absorbed between the two.", "The transition across r²SCAN+rVV10's least direct gap, at X, is forbidden or nearly so: its Kane energy 2|p|²/m is under 0.01 eV. The first transition at that point whose mean Kane energy is 1 eV or more lies 0.61 eV higher.", "Direct absorption that is under 1 per μm, but can still matter in a thick piece, begins at the least direct gap of 2.28 eV.", "Up to 9 eV, the mean ε₂, smoothed, has peaks of 4.7 at 3.4 eV and 5.2 at 5.3 eV.", "The index rises by 0.1995 from 656 to 486 nm, for an Abbe number of 6.2, which doesn't count, since the crystal absorbs at or near those wavelengths.", "Sunlight (AM1.5G) offers 9.6 mA/cm² above the band gap of 2.26 eV, of which a film 500 nm thick on a mirror, with no reflection at its front, absorbs 3.6. With only the radiative loss of a perfect absorber with that gap, a film's efficiency would be 6.4%.", "Spin–orbit coupling, which is left out, narrows the band gap by 0.06 eV, but hardly changes the least direct one."]}, "run_times": {"this_property": ["HSE06 single point (9 atoms, 4×4×4 k-mesh): 13 s on 16 vCPUs (AMD EPYC).", "r²SCAN+rVV10 single point with independent-particle optics, 2 runs (9 atoms, 4×4×4 k-mesh): 17 s (1 k-point for the optics, 21 empty bands) and 64 s (57 empty bands) on 4 vCPUs (AMD EPYC).", "Together these used 8.9 vCPU-minutes."]}}